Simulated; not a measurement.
{"subject": "Segregation of Si in place of Ti to the (011) twin boundary of TiSi2 (C54)", "series": ["Guests in place of Ti at the (011) twin boundary of TiSi2 (C54), in which the guest changes", "Si in place of Ti at the grain boundaries of TiSi2 (C54), in which the boundary changes"], "method": "Plane-wave PAW r²SCAN, at a cutoff of 360 eV, with no spin–orbit coupling, zero-point energy or entropy. The periodic cell has 192 sites and one guest for every 1.13 nm² of the boundary, 11.2 Å from its images. Its size is fixed, and its second boundary, whose atoms are held, is 12.0 Å away. The learned potential PET-MAD proposed forms at the boundary from 24 starts. r²SCAN relaxed 2 of those forms, mostly the likeliest to be lowest. The perfect crystal, in a cell of 96 sites, was searched likewise. A guest beside a vacancy wasn't tried, and a large one may lie lower there. Relaxations ran to 0.015 eV/Å, looser than the program's default, on 4 k-points with a Gaussian smearing of 0.25 eV. Each energy is a single point on 22 k-points, at a smearing of 0.15 eV, with a search for lower electronic states, extrapolated to no smearing. In those the program solves a few k-points and interpolates to the rest, which isn't its default, and the search's trials take a coarser mesh. The other cells' meshes are about as dense. The other methods are such single points on r²SCAN's lowest structures, scaled to their own volume of TiSi2: PBEsol (330 eV, lengths × 0.996) and RPBE (330 eV, lengths × 1.0114). Neighbours are an element's atoms up to 1.25 times as far as its nearest. A segregation energy is a form's energy less that of the guest's lowest form in the perfect crystal, so a negative one means that the boundary binds it. Whether the guest would dissolve or precipitate isn't tested.", "known_errors": "In our tests on 6 cases in conducting compounds, twice the area moved the lowest segregation energy by 0.03 eV on average (3% of the mean size, and at most 0.05 eV), and the change in the work of separation by 0.02 eV on average (2% of the mean size, and at most 0.03 eV). Harder searches on other potentials found a form over 0.05 eV lower, in the bulk or at the boundary, in 1 of 20 random cases, and on the faces in 1 of 20. The wider cells were of NiAl, RuAl and TiN, the searches were in those, ZrN and TaN, and neither had a silicide or an antisite.", "lab_check": "Too few measurements could be compared to pass or fail our segregation energies in conducting compounds. Against the only one, a loosely measured free energy in NiAl, r²SCAN bound the guest too strongly, by 438% of the measured size.", "clean_boundary": {"method": "r²SCAN", "crystal": "C54", "disorientation_deg": 88.03, "energy_J_m2": 0.273, "excess_volume_A": 0.12, "work_of_separation_J_m2": 3.71, "roomiest_hole_radius_A": 2.19, "roomiest_hole_radius_in_the_bulk_A": 1.74, "repeat_in_coincidence_cells": 1, "found_by": "A search of 1,394 trials on interatomic potentials, ranked by the learned PET-MAD, varied the grains' slide, the boundary's number of atoms and its repeat, at the crystal's composition. r²SCAN relaxed the lowest candidates, and this is the lowest of those that ended soundly, or the simplest that ties with it."}, "in_the_perfect_crystal": [{"form": "in place of Ti", "r²SCAN": {"site_without_the_guest": {"neighbours": "10 Si at a mean 2.67 Å and 4 Ti at a mean 3.19 Å", "Voronoi_volume_A3": 14.0}, "guest_off_that_site_A": 0.53, "guest_to_neighbours_A": {"Si": [2.45, 2.5, 2.5, 2.65, 2.67, 2.7, 2.75], "Ti": [2.82, 2.86]}, "guest_Voronoi_volume_A3": 14.7, "largest_move_of_the_host_A": 0.26, "guest_Bader_charge_e": -0.05}}], "at_the_boundary": [{"form": "in place of Ti, 0.3 Å from the plane (the roomiest site)", "such_places_per_nm2": 7.07, "r²SCAN": {"site_without_the_guest": {"neighbours": "10 Si at a mean 2.71 Å and 4 Ti at a mean 3.23 Å", "Voronoi_volume_A3": 15.1}, "guest_off_that_site_A": 0.62, "guest_to_neighbours_A": {"Si": [2.44, 2.64, 2.64, 2.75, 2.78, 2.79, 2.91, 2.97, 3.05], "Ti": [2.74, 3.01]}, "guest_Voronoi_volume_A3": 16.0, "largest_move_of_the_host_A": 0.26, "guest_Bader_charge_e": -0.1, "segregation_energy_eV": -0.84}}, {"form": "in place of Ti, 3.6 Å from the plane (the tightest site)", "such_places_per_nm2": 14.13, "r²SCAN": {"site_without_the_guest": {"neighbours": "10 Si at a mean 2.66 Å and 4 Ti at a mean 3.21 Å", "Voronoi_volume_A3": 13.9}, "guest_off_that_site_A": 0.71, "guest_to_neighbours_A": {"Si": [2.39, 2.43, 2.52, 2.56, 2.67, 2.7, 2.71], "Ti": [2.67, 2.8]}, "guest_Voronoi_volume_A3": 14.2, "largest_move_of_the_host_A": 0.32, "guest_Bader_charge_e": -0.12, "segregation_energy_eV": -0.11}}], "lowest_form": {"segregation_energy_eV": {"r²SCAN": -0.84, "PBEsol": -0.8, "RPBE": -0.79}, "agreement": "The methods agree on the sign. In r²SCAN, PBEsol and RPBE the boundary binds the guest. They span 0.05 eV, or 6% of the largest."}, "cohesion": {"method": "The cell is parted at the weakest cut that was found for the clean boundary (others may be as weak) by 13 Å of vacuum, with a dipole correction, and relaxed. The change in the work of separation is the guest's energy on the faces less that in its lowest form at the boundary (Rice and Wang's measure), so a positive one strengthens it and a negative one embrittles it. This is ideal brittle parting, with no plasticity, and it matters only as far as the guest gathers there. r²SCAN relaxed 2 of the potential's forms on the faces.", "lab_check": "Too few measurements could be compared to pass or fail our changes to cohesion in conducting compounds. r²SCAN had the right sign for 0 of 2 guests that mechanical tests find to strengthen NiAl's boundaries, or for 2 of 2 with the guest left where the cut finds it. No other compound was checked.", "doubts": ["Some of these results are doubtful; see the notes after them."], "with_the_guest_in_its_lowest_form_on_or_just_under_either_face": {"form": "in place of Ti, 1.6 Å beneath the outermost plane of a face, though open to the vacuum", "r²SCAN": {"site_without_the_guest": {"neighbours": "6 Si at a mean 2.64 Å and 3 Ti at a mean 3.21 Å"}, "guest_off_that_site_A": 0.33, "guest_to_neighbours_A": {"Si": [2.44, 2.54, 2.65, 2.69, 2.73, 2.8], "Ti": [2.84, 3.0, 3.42]}, "largest_move_of_the_host_A": 0.17, "guest_Bader_charge_e": -0.16, "change_in_work_function_eV": 0.08, "segregation_energy_eV": -3.52}, "change_in_work_of_separation_eV_per_guest": {"r²SCAN": -2.67, "PBEsol": -2.53, "RPBE": -2.44}, "at_this_coverage": {"r²SCAN": {"J_m2": -0.38, "percent_of_the_clean_work": -10.2}}, "agreement": "The methods agree on the sign. In r²SCAN, PBEsol and RPBE it lowers the work of separation of the boundary. They span 0.23 eV, or 9% of the largest."}, "with_the_guest_left_where_that_cut_finds_it": "the same form", "notes_on_the_results": {"doubts": ["Relaxed again without the guest, the host of the lowest form on the faces ends in another form, 0.18 eV below the clean parted cell in r²SCAN. The guest's energies there count from that host. If it takes that form only once the guest has gone, they're too high by as much."]}}, "structure": {"about": "The lowest form at the boundary, relaxed in r²SCAN, in Å, from the guest outwards. The boundary is normal to z.", "cell": [[9.558, 5.923, 0.0], [-9.558, 5.923, 0.0], [0.0, 0.0, 23.911]], "atoms": "Si 0.00 0.00 0.00; Si 0.11 -1.52 -1.91; Si -2.43 -0.42 -0.94; Si 1.26 1.58 -1.70; Ti 1.30 -2.40 0.25; Si 0.11 -1.41 2.35; Si 2.60 -0.47 -0.89; Si -2.36 -0.40 1.44; Si -0.96 2.61 -0.86; Si 2.55 -0.44 1.44; Ti -1.06 0.65 -2.74; Si 1.24 1.60 2.28; Si -0.94 2.57 1.44; Ti -1.08 0.68 3.33; Si -1.11 -3.40 -0.88; Ti 1.34 3.55 0.27; Si -1.08 -3.37 1.42; Si 1.31 -0.24 -3.71; Si -3.46 1.63 -1.73; Ti -3.42 -2.43 0.27; Ti -2.29 -2.30 -2.77; Ti 2.49 -2.29 -2.77; Si -3.45 1.63 2.27; Si 1.31 -0.23 4.24; Si 3.71 2.57 -0.87; Si 0.12 2.73 -3.70; Ti -2.28 -2.27 3.29; Ti 3.70 0.69 -2.75; Ti -4.67 0.57 0.27; Ti 2.48 -2.28 3.31; Si 3.71 2.58 1.42; Si 1.31 -4.33 -1.73; Ti -3.41 3.47 0.27; Ti 4.85 0.55 0.27; Si 0.12 4.59 -1.76; Si 0.12 -3.26 -3.76; Ti 3.70 0.70 3.29; Si 1.31 -4.32 2.26; Si -1.07 -1.27 -4.77; Si 0.12 2.74 4.26; Si 3.70 -3.35 -0.88; Si -3.48 -0.26 -3.71; Ti -2.27 3.64 -2.75; Si 0.11 4.59 2.29; Si -4.69 -1.37 -1.73; Si 3.70 -3.35 1.42; Ti 2.48 3.63 -2.75; Si 0.12 -3.20 4.25; Si -4.67 -1.35 2.27; Si 4.90 -1.37 -1.73; Ti 0.08 -5.40 0.27; Ti -2.27 3.65 3.29; Si -3.48 -0.24 4.25; Ti 2.49 3.65 3.30; Si -2.27 1.69 -4.74; Si 4.89 -1.36 2.26; Si -1.08 -1.26 5.31; Si 2.50 1.70 -4.76; Ti 0.12 0.78 -5.70; Si -2.28 1.71 5.30; Ti -1.08 -5.25 -2.77; Si 2.50 1.71 5.29; Si 3.70 -1.27 -4.76; Ti 1.31 -2.19 -5.72; Ti -1.07 -5.23 3.30; Ti 0.11 0.79 6.24; Ti -5.85 0.69 -2.76; Si 6.09 1.59 -1.73; Si -4.66 2.71 -3.72; Si 3.70 -1.26 5.30; Si 6.10 1.60 2.27; Si 4.90 2.71 -3.71; Si -1.08 4.66 -4.76; Ti -5.85 0.69 3.30; Ti 1.31 -2.18 6.26; Si -2.29 -4.23 -4.77; Si 2.51 -4.23 -4.77; Si -4.66 2.72 4.25; Ti 1.31 3.74 -5.72; Ti -3.47 -2.18 -5.71; Si 4.90 2.73 4.25; Si -2.28 -0.14 -6.66; Si 2.50 -0.14 -6.66; Si -7.06 -0.39 -0.88; Si 6.08 -0.25 -3.71; Si -2.28 -4.21 5.30; Si -1.08 4.67 5.30; Si -7.06 -0.39 1.43; Si 2.50 -4.22 5.30; Si -1.08 2.82 -6.66; Si 7.29 -0.41 -0.88; Ti -4.66 0.77 -5.71; Ti 1.31 3.76 6.26; Si 6.08 -0.24 4.25; Si 7.28 -0.41 1.43; Si -1.08 -3.11 -6.67; Ti -3.47 -2.17 6.25; Ti 4.89 0.78 -5.71; Si -2.28 -0.13 7.21; Si 2.50 -0.13 7.20; Ti -3.47 3.74 -5.71; Si -5.86 -1.27 -4.76; Ti 0.12 -5.15 -5.72; Si 0.12 -1.15 -7.71; Si -1.07 2.83 7.21; Ti -4.66 0.78 6.25; Si -1.08 -3.10 7.21; Ti 4.89 0.78 6.25; Si -5.86 -1.26 5.30; Si 1.30 1.81 -7.71; Ti -3.47 3.75 6.24; Ti 0.12 -5.14 6.25; Si 3.70 2.82 -6.67; Si 3.71 -3.10 -6.67; Si 0.12 -1.15 8.25; Si 1.30 1.81 8.25; Si 3.70 2.83 7.20; Si -3.48 1.81 -7.71; Si 3.70 -3.10 7.20; Ti -1.07 0.88 -8.66; Si 1.30 -4.12 -7.71; Si -8.25 -0.25 -3.73; Si 0.12 4.77 -7.71; Si -4.65 -1.15 -7.71; Si -3.48 1.82 8.25; Ti -2.29 -2.08 -8.66; Si 4.90 -1.15 -7.71; Ti 2.49 -2.08 -8.66; Si -8.25 -0.24 4.26; Ti -1.07 0.88 9.20; Si 1.30 -4.11 8.25; Ti 3.71 0.88 -8.66; Si 0.12 4.78 8.25; Si -4.66 -1.15 8.25; Si 4.90 -1.15 8.25; Ti -2.29 -2.08 9.20; Si -7.06 -0.14 -6.67; Ti -2.29 3.84 -8.66; Ti 2.49 -2.08 9.20; Si 1.32 -0.05 -9.69; Ti 2.49 3.84 -8.66; Si 7.27 -0.15 -6.67; Ti 3.71 0.88 9.19; Si 6.08 1.81 -7.71; Ti -1.07 -5.05 -8.66; Si -7.06 -0.13 7.21; Si 0.11 2.92 -9.69; Si 0.11 -3.01 -9.69; Ti -2.29 3.84 9.20; Si 7.28 -0.14 7.20; Ti 2.49 3.84 9.20; Si -3.46 -0.05 -9.69; Si 1.32 -0.05 10.23; Si 6.08 1.82 8.25; Ti -5.84 0.88 -8.66; Ti -1.07 -5.04 9.20; Si -1.07 -1.01 -10.53; Si 0.11 2.92 10.23; Si 0.11 -3.01 10.23; Si -3.46 -0.05 10.23; Ti -5.84 0.88 9.20; Si -2.29 1.95 -10.53; Si 2.49 1.95 -10.53; Si -4.67 2.92 -9.69; Si -1.07 -1.01 11.07; Si -4.67 -3.01 -9.69; Si 3.71 -1.01 -10.53; Si 6.09 -0.05 -9.69; Si -2.29 1.95 11.07; Si -2.29 -3.97 -10.53; Si 2.49 1.95 11.07; Si 2.49 -3.97 -10.53; Si -4.67 2.92 10.23; Si -4.67 -3.01 10.23; Si -1.07 4.92 -10.53; Si 3.71 -1.01 11.07; Ti 0.07 1.02 -11.69; Si 6.09 -0.05 10.23; Ti 1.35 -1.94 -11.69; Si -2.29 -3.97 11.07; Si 2.49 -3.97 11.07; Si -5.85 -1.01 -10.53; Si -1.07 4.92 11.07; Ti -3.43 -1.95 -11.69; Ti 1.35 3.98 -11.69; Si -5.85 -1.01 11.07; Ti -4.70 1.02 -11.69; Ti 0.07 -4.91 -11.69; Ti 4.85 1.02 -11.69; Si -8.24 -0.05 -9.69; Si -8.24 -0.05 10.23; Ti 6.13 -1.95 -11.69"}, "run_times": ["relaxations with the learned potential PET-MAD, which propose the guest's sites, 3 runs (96 to 192 atoms): 74 to 409 s each on 16 vCPUs (AMD EPYC, Intel Xeon).", "r²SCAN relaxation, 11 runs (96 to 192 atoms): 70 to 926 s each on 8 vCPUs (AMD EPYC).", "r²SCAN single point, with a search for lower electronic states, in the DFT code, 2 runs (96 atoms): 284 to 398 s each on 8 vCPUs (AMD EPYC).", "PBEsol stresses of the perfect crystal, for its lattice, in the DFT code (6 atoms): 76 s on 16 vCPUs (AMD EPYC).", "PBEsol single point, with a search for lower electronic states, in the DFT code, 2 runs (96 atoms): 200 to 220 s each on 8 vCPUs (AMD EPYC).", "RPBE stresses of the perfect crystal, for its lattice, in the DFT code (6 atoms): 59 s on 16 vCPUs (AMD EPYC).", "RPBE single point, with a search for lower electronic states, in the DFT code, 2 runs (96 atoms): 121 to 164 s each on 8 vCPUs (AMD EPYC, Intel Xeon).", "r²SCAN single point, with a search for lower electronic states, in the DFT code, 4 runs (192 atoms): 32 to 57 s each on one H100.", "PBEsol single point, with a search for lower electronic states, in the DFT code, 4 runs (192 atoms): 22 to 26 s each on one H200.", "PBEsol single point, with a search for lower electronic states, in the DFT code (192 atoms): 21 s on one H100.", "RPBE single point, with a search for lower electronic states, in the DFT code, 5 runs (192 atoms): 20 to 27 s each on one H200.", "r²SCAN single point, with a search for lower electronic states, in the DFT code, 2 runs (192 atoms): 44 to 49 s each on one H200."]}